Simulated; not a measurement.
{"formula": "CaMgCuAl", "space_group": "C2/m", "property": "optical response and colour of a metal", "method": {"name": "r²SCAN", "program": "dft", "known_error": "In our tests on 21 metals, its reflectance near 633 nm missed the measured one by 4 percentage points in the median, but by 19 to 28 in copper, TiN and AuAl₂, and in an earlier test by 38 in VN."}, "notes": ["The spectrum is that of independent particles, without local fields or spin–orbit coupling. The free electrons' damping isn't calculated, but taken as 0.1 eV. The transitions between bands are smeared by 0.1 eV, and their lifetimes, which would smooth peaks and dips, are left out.", "A reflectance is a flat surface's at normal incidence, and the colour is that of its mirror reflection in daylight. They and ε are means over polarisations. The film is free-standing and has that mean ε, and the sunlight is AM1.5G. The sphere is far smaller than the wavelength, and a value for a range is a mean over photon energy.", "r²SCAN puts the filled d bands of Cu too high, so any transitions from them begin too low, in a true metal by some tenths of an eV.", "The lowest plasmon is taken as the first energy at which ε₁ rises through zero with an ε₂ under 2, or under 5 if that zero is sharp. The strongest peak of energy loss can lie far higher. Over 8 eV ε₁ often grazes zero, so the plasmon can be many eV wide, and another zero could have counted. Its energy hasn't been tested against measurement."], "values": {"unscreened_plasma_energy_of_free_electrons_eV": 4.85, "least_unscreened_plasma_energy_over_polarisations_eV": 3.92, "polarisation_of_plasmon_and_onset": "in the direction in which the crystal conducts best", "lowest_plasmon_eV": 11.95, "interband_onset_eV": null, "reflectance_percent": {"450 nm": 69, "550 nm": 70, "633 nm": 71, "650 nm": 71}, "permittivity_at_633_nm": {"ε1": -14, "ε2": 14}, "interband_ε2": {"0.5 eV": 99, "0.75 eV": 53, "1 eV": 47, "1.25 eV": 24, "1.5 eV": 19, "2 eV": 13, "3 eV": 6.1, "5 eV": 3.7}, "plasmonic_quality_−ε1/ε2_at_633_nm": 1.0, "colour_CIELAB": {"L*": 87, "a*": 1, "b*": 1, "C*": 1}, "sunlight_absorbed_by_an_opaque_piece_percent": 25, "daylight_through_a_10_nm_film_percent": 32, "width_of_hyperbolic_range_eV": 0.0, "absorption_of_a_small_sphere_in_water_um2_per_um3": {"400 to 700 nm": 21, "700 to 1350 nm": 3.7}, "mean_interband_ε2_from_800_to_2500_nm": 43}, "structure": {"cell": {"a": 11.411, "b": 4.15, "c": 7.185, "beta": 86.66}, "sites": [["Ca", "4i", 0.0556, 0, 0.2282], ["Mg", "4i", 0.3435, 0, 0.4337], ["Cu", "4i", 0.3911, 0, 0.0642], ["Al", "4i", 0.2234, 0, 0.8514]], "relaxed_in": "r²SCAN", "starting_structure": "a calculated one from the Open Quantum Materials Database"}, "ground_state": {"method": "r²SCAN", "program": "dft", "energy_above_hull_meV_per_atom": 64, "magnetic_order": "none"}, "notes_on_the_results": {"notes": ["The free electrons' plasma energy is 4.85 eV (5.8 along b, 4.6 along c and 3.9 perpendicular to the bc plane). The plasmon is given for light polarised in the direction in which the crystal conducts best. With the transitions between bands, the lowest plasmon lies at 11.95 eV, where that polarisation's ε₁ rises through zero and ε₂, with the free electrons' part, is 0.34.", "For light polarised in the direction in which the crystal conducts best, the ε₂ of the transitions between bands is already over 1 at 0.3 eV, the lowest energy that is looked at, so no onset is given. A clear window, in which it stays under 1 just above the plasmon, is looked for only where the plasmon lies under 5 eV.", "At 633 nm, by axis, ε is −20 + 13i at 31° from c, −14 + 14i along b and −8.1 + 13i at 34° from a. Depending on the polarisation, the reflectance runs from 62 to 79%, a contrast of 17 points.", "The absorption of a small sphere of it in water has no strong, clear peak between 0.5 and 5 eV, but rises to 139 μm² per μm³ by 5 eV. The sphere's plasmon needs ε₁ near −3.5 and a small ε₂."]}, "run_times": {"this_property": ["r²SCAN single point with independent-particle optics (8 atoms, 384 k-points, 103 bands, k·p interpolation between the k-points): 1.7 min on 4 vCPUs (AMD EPYC)."]}}